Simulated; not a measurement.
{"formula": "Al2P4S13", "space_group": "P-1", "property": "electric field gradients and quadrupole couplings", "method": {"name": "r²SCAN+rVV10", "program": "dft", "known_error": "In our tests on 74 crystals, 83 quadrupole couplings of various elements lay typically 10% from the measured ones, and within 25% four times in five, though small ones can be far off."}, "notes": ["The gradients are for atoms at rest. Vzz is the tensor's principal value of largest size. A coupling is the size of eQVzz/h, for the isotope's tabulated quadrupole moment Q (Stone, IAEA, INDC(NDS)-0833, 2021). A site's number counts its element's sites in the structure's order.", "The remaining notes are on the crystal's structure and ground state.", "The gap in r²SCAN+rVV10 is typically 20 to 30% too narrow, by our tests."], "caution": "Some of these results are doubtful; see the notes after them.", "structure": {"cell": {"a": 9.139, "b": 9.699, "c": 11.618, "alpha": 72.67, "beta": 69.32, "gamma": 69.13}, "sites": [["Al", "2i", 0.0993, 0.0124, 0.108], ["Al", "2i", 0.3987, 0.4882, 0.3917], ["P", "2i", -0.0002, 0.7463, 0.109], ["P", "2i", 0.2627, 0.4284, 0.2231], ["P", "2i", 0.2752, 0.0646, 0.2494], ["P", "2i", 0.3711, 0.7657, 0.4754], ["S", "2i", 0.0222, 0.1743, 0.7432], ["S", "2i", 0.0338, 0.1416, 0.2771], ["S", "2i", 0.0737, 0.5092, 0.1326], ["S", "2i", 0.1578, 0.8466, 0.9592], ["S", "2i", 0.2035, 0.2003, 0.9439], ["S", "2i", 0.1816, 0.3863, 0.41], ["S", "2i", 0.1956, 0.704, 0.4554], ["S", "2i", 0.3494, 0.9983, 0.4166], ["S", "2i", 0.3672, 0.9082, 0.1442], ["S", "2i", 0.3999, 0.2313, 0.1473], ["S", "2i", 0.4149, 0.5558, 0.1675], ["S", "2i", 0.3846, 0.732, 0.6516], ["S", "2i", 0.4131, 0.3709, 0.616]], "relaxed_in": "r²SCAN+rVV10", "starting_structure": "a guess, made by putting other elements into another crystal's structure, and relaxing or resizing it with learned potentials"}, "values": {"sites": {"Al1": {"Vzz_1e21_V_per_m2": -1.26, "asymmetry": 0.32, "Vzz_axis": "towards a neighbouring S", "isotope": "27Al", "quadrupole_coupling_size_MHz": 4.48, "highest_NQR_line_MHz": 1.32}, "Al2": {"Vzz_1e21_V_per_m2": -1.86, "asymmetry": 0.28, "Vzz_axis": "towards a neighbouring S", "isotope": "27Al", "quadrupole_coupling_size_MHz": 6.58, "highest_NQR_line_MHz": 1.95}, "P1": {"Vzz_1e21_V_per_m2": 3.35, "asymmetry": 0.97}, "P2": {"Vzz_1e21_V_per_m2": -3.39, "asymmetry": 0.59}, "P3": {"Vzz_1e21_V_per_m2": -3.53, "asymmetry": 0.59}, "P4": {"Vzz_1e21_V_per_m2": 3.19, "asymmetry": 0.97}, "S1": {"Vzz_1e21_V_per_m2": 18.0, "asymmetry": 0.5, "isotope": "33S", "quadrupole_coupling_size_MHz": 30.1, "highest_NQR_line_MHz": 15.7}, "S2": {"Vzz_1e21_V_per_m2": 18.4, "asymmetry": 0.41, "isotope": "33S", "quadrupole_coupling_size_MHz": 30.9, "highest_NQR_line_MHz": 15.9}, "S3": {"Vzz_1e21_V_per_m2": -21.3, "asymmetry": 0.65, "isotope": "33S", "quadrupole_coupling_size_MHz": 35.8, "highest_NQR_line_MHz": 19.1}, "S4": {"Vzz_1e21_V_per_m2": 16.1, "asymmetry": 0.14, "isotope": "33S", "quadrupole_coupling_size_MHz": 27.0, "highest_NQR_line_MHz": 13.6}, "S5": {"Vzz_1e21_V_per_m2": 17.9, "asymmetry": 0.51, "isotope": "33S", "quadrupole_coupling_size_MHz": 30.0, "highest_NQR_line_MHz": 15.6}, "S6": {"Vzz_1e21_V_per_m2": 18.1, "asymmetry": 0.4, "isotope": "33S", "quadrupole_coupling_size_MHz": 30.4, "highest_NQR_line_MHz": 15.6}, "S7": {"Vzz_1e21_V_per_m2": 18.3, "asymmetry": 0.47, "isotope": "33S", "quadrupole_coupling_size_MHz": 30.7, "highest_NQR_line_MHz": 15.9}, "S8": {"Vzz_1e21_V_per_m2": -21.3, "asymmetry": 0.64, "isotope": "33S", "quadrupole_coupling_size_MHz": 35.8, "highest_NQR_line_MHz": 19.1}, "S9": {"Vzz_1e21_V_per_m2": 18.6, "asymmetry": 0.42, "isotope": "33S", "quadrupole_coupling_size_MHz": 31.2, "highest_NQR_line_MHz": 16.0}, "S10": {"Vzz_1e21_V_per_m2": -21.3, "asymmetry": 0.63, "isotope": "33S", "quadrupole_coupling_size_MHz": 35.7, "highest_NQR_line_MHz": 19.0}, "S11": {"Vzz_1e21_V_per_m2": 18.6, "asymmetry": 0.39, "isotope": "33S", "quadrupole_coupling_size_MHz": 31.2, "highest_NQR_line_MHz": 16.0}, "S12": {"Vzz_1e21_V_per_m2": 17.8, "asymmetry": 0.52, "isotope": "33S", "quadrupole_coupling_size_MHz": 29.8, "highest_NQR_line_MHz": 15.6}, "S13": {"Vzz_1e21_V_per_m2": 16.3, "asymmetry": 0.13, "isotope": "33S", "quadrupole_coupling_size_MHz": 27.4, "highest_NQR_line_MHz": 13.7}}}, "ground_state": {"method": "r²SCAN+rVV10", "program": "dft", "energy_above_hull_meV_per_atom": 0, "magnetic_order": "none"}, "notes_on_the_results": {"notes": ["By Löwdin's projections, Al1's p orbital along the axis of Vzz holds 0.58 electrons, and the two across it 0.55 each on average; Al2's p orbital along the axis of Vzz holds 0.58 electrons, and the two across it 0.54 each on average. These counts move charge from anions to cations, so they compare only between sites with like neighbours, and to about 0.03 electron. In our tests an imbalance of under 0.2 electron followed the gradient poorly.", "Where the asymmetry is near 1, Vzz's sign and axis say little."]}, "run_times": {"this_property": ["r²SCAN+rVV10 single point with electric field gradients (38 atoms, 48 k-points): 34 s on 16 vCPUs (AMD EPYC).", "r²SCAN+rVV10 single point (38 atoms, 48 k-points): 59 s on 16 vCPUs (AMD EPYC).", "Together these used 25 vCPU-minutes."]}}